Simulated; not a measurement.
{"formula": "Cu2SiS3", "space_group": "Cc", "property": "point defect", "of": {"defect": "Cu vacancy", "site": ["Cu", "4a", 0, 0.0875, 0]}, "method": {"name": "r²SCAN supercell at one k-point, searched from several starting structures in PBEsol, corrected for its size, and set against HSE06's band edges", "program": "VASP 6.6.1, with our DFT code for the band edges and the permittivity, and pydefect 0.10.1 for the correction", "known_error": "This sort of defect wasn't checked systematically, but donors' levels deeper than 0.1 eV were 0.4 eV from measured ones on average, and anion vacancies' 0.6 eV; formation energies were 0.5 eV off for Schottky and Frenkel pairs, nearly all in halides, and a like calculation of neutral oxygen vacancies was 0.8 eV off."}, "notes": ["The remaining notes are on the crystal's structure and ground state.", "r²SCAN puts Cu's and Ag's filled d levels too high, so such a compound's gap is typically 0.6 to 1.1 eV too narrow, and can close."], "caution": "Some of these results are doubtful; see the notes after them.", "values": {"host_band_gap_eV": 2.46, "stable_charges": [0, -1], "transition_levels": [{"charges": "0/-1", "above_valence_band_eV": 0.13, "below_conduction_band_eV": 2.33, "kind": "shallow acceptor"}], "formation_energy_with_fermi_level_at_valence_band_top_eV": {"0": 1.09, "-1": 1.22}, "formation_energy_with_fermi_level_in_mid_gap_eV": -0.01, "growth_for_these_energies": {"favours_the_defect": "most", "chemical_potentials_from_elements_at_0_K_eV": {"Cu": -0.03}, "in_equilibrium_with": ["the phases into which the crystal would decompose, in its place", "solid SiS₂ from the Materials Project", "solid Cu₅Si₂S₇ (structure by analogy)"]}}, "structure": {"cell": {"a": 6.308, "b": 11.103, "c": 6.288, "beta": 108.32}, "sites": [["Cu", "4a", 0, 0.0875, 0], ["Cu", "4a", 0, 0.2549, 0.4969], ["Si", "4a", 0.0215, 0.4152, 0.0197], ["S", "4a", 0.3716, 0.4158, 0.1168], ["S", "4a", 0.3821, 0.2387, 0.6171], ["S", "4a", 0.387, 0.0758, 0.1442]], "relaxed_in": "r²SCAN", "starting_structure": "a calculated one from the Materials Project"}, "ground_state": {"method": "r²SCAN", "program": "our DFT code", "energy_above_hull_meV_per_atom": 6, "magnetic_order": "none"}, "notes_on_the_results": {"notes": ["Charges from +1 to −1 were calculated, in a supercell of 48 atoms whose images lie 9.6 Å apart. There, at one mean-value k-point, away from Γ, VASP relaxed seven defect structures with PBEsol, and then, with r²SCAN, the best at each charge that the defect held. A relaxation stops, often at its first step in the second functional, once it is predicted to gain under 4 meV more in the first or 8 meV in the second, and that gain is counted. One that runs out of steps may have up to 50 meV left. The size correction (after Kumagai and Oba) uses a static permittivity of 9.0 to 10.7 by axis. Of two sites it is on the one that is lowest at a charge of −1, by 0.02 eV in PBEsol. Its other charges were started only there, and on another site its levels may differ.", "Aligned by the mean electrostatic potential, HSE06's valence-band top lies 0.72 eV below r²SCAN's, and its conduction-band bottom 0.11 eV above r²SCAN's, whose gap is 1.63 eV with the supercell's settings. Unless it is said below, a deep level stays put while those edges move, so its depth changes by that edge's shift.", "The level (0/−1) is shallow: no deeper state of its hole was found by a search that began in PBEsol, and a hydrogen-like model with a calculated band mass of 0.89 free-electron masses binds it by roughly 0.13 eV.", "At a charge of −1, its 4 nearest S (at first 2.27 to 2.33 Å away) move about 0.05 Å inwards.", "These energies put the crystal 6 meV per atom above its competing phases of other formulas, which is within the functional's error, so it is taken as level with them, which narrows the chemical potentials' range or fixes them.", "With the Fermi level less than 1.24 eV below the conduction-band bottom its energy is below zero, so it would form until it had pushed the Fermi level back.", "HSE06 often makes so wide a gap too narrow, by a few tenths of an eV or, in the widest, by over 2 eV, so levels may lie further from one edge or both than is given, and one just inside the true gap may be missed. The edges' error also passes into the formation energies of charged states, and of those with a shallow or localised carrier."]}, "run_times": {"this_property": ["Our DFT code, r²SCAN single point (12 atoms, 45 k-points): 6 s on 4 vCPUs (AMD EPYC 9R45).", "Our DFT code, HSE06 single point with band energies (12 atoms, 45 k-points, bands at 4 k-points): 86 s on 16 vCPUs (AMD EPYC).", "Our DFT code, r²SCAN single point with band energies (12 atoms, 108 k-points, bands at 4 k-points): 20 s on 4 vCPUs (AMD EPYC).", "Our DFT code, r²SCAN DFPT Γ-point phonons, permittivity and Born charges with their ground state (12 atoms, 80 k-points, further k-points of its own for the field's response): 86 s on 16 vCPUs (AMD EPYC).", "pydefect, finite-size charge corrections, 6 runs: 2 to 3 s each on 4 vCPUs (AMD EPYC), summing to 13 s.", "Its runs, timed or not, include those on the perfect crystal, and any on an element, but not those behind its hull of competing phases."]}}